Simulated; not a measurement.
{"formula": "CaHfRh2", "space_group": "P4/mmm", "property": "plasma frequency and Fermi velocity", "method": {"name": "r²SCAN", "program": "The DFT code and BoltzTraP2 26.3.1", "known_error": "In our tests on 28 metals, its plasma frequencies missed the measured ones by 13% in the median and were mostly too high, most of all in the magnets Fe and FeSn, at 1.7 and 2.6 times the measured."}, "notes": ["BoltzTraP2 interpolated the bands from 252 irreducible k-points. The sums over the Fermi surface are at 300 K, without spin–orbit coupling. The plasma frequency is Drude's, unscreened. All electrons are taken to have one mean free path λ, which isn't calculated. Correlations that make electrons heavier are left out."], "values": {"plasma_frequency_eV": 4.54, "rms_fermi_velocity_1e5_m_per_s": 6.44, "resistivity_times_mean_free_path_1e-16_ohm_m2": 16.8, "lowest_plasma_frequency_eV": 4.05, "highest_plasma_frequency_eV": 5.39, "resistivity_times_mean_free_path_along_best_axis_1e-16_ohm_m2": 11.7, "resistivity_times_mean_free_path_along_worst_axis_1e-16_ohm_m2": 21.6}, "structure": {"cell": {"a": 3.248, "c": 7.035}, "sites": [["Ca", "1a", 0, 0, 0], ["Hf", "1b", 0, 0, 0.5], ["Rh", "2h", 0.5, 0.5, 0.2861]], "relaxed_in": "r²SCAN", "starting_structure": "a calculated one from the Open Quantum Materials Database"}, "ground_state": {"method": "r²SCAN", "program": "dft", "energy_above_hull_meV_per_atom": 0, "magnetic_order": "none"}, "notes_on_the_results": {"notes": ["The plasma frequency is 4.05 eV in the ab plane and 5.39 along c, with a root mean square of 4.54. On their own k-mesh, these sums have 0.35 states per eV and atom at the Fermi level.", "The resistivity times λ is 21.6 × 10⁻¹⁶ Ω m² in the ab plane and 11.7 along c, with a harmonic mean of 16.8."]}, "run_times": {"this_property": ["r²SCAN single point with band energies, 3 runs (4 atoms, 576 k-points): from 11 s (bands at 105 k-points) to 16 s (bands at 320 k-points) on 4 vCPUs (AMD EPYC), summing to 38 s.", "BoltzTraP2, band interpolation and Boltzmann transport, 2 runs (4 atoms, 6 bands): 11 s (105 irreducible k-points) and 12 s (252 irreducible k-points) on 4 vCPUs (Intel Xeon).", "Together these used 4.1 vCPU-minutes."]}}